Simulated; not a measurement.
{"material": "amorphous Ta₀.₇Si₀.₃O₁.₄₃N₀.₆₁ on InAlAs₂", "family": "amorphous insulators on silicon, germanium and other cubic channels", "design": {"channel": "InAlAs2", "host": "Ta", "guest": "Si", "share": 0.3, "nitrogen": 0.3}, "what": "one cell of amorphous Ta₀.₇Si₀.₃O₁.₄₃N₀.₆₁", "formula": "Ta24N20O50Si10", "method": "Quenched from the melt with the learned potential PET-MAD, which also gave the vibrations, and relaxed with its cell in r²SCAN (our DFT code). The gap with vibrations is from one snapshot, so its difference from the gap at rest is noisy. A gap is at Γ. It passes over one filled level for every 20 anions, and up to as many empty ones that are spread over fewer than ten atoms. The optical permittivity is from r²SCAN in VASP.", "check_against_measurements": {"summary": "This method failed its check, against internal photoemission from one group on 12 channels and photoemission from seven groups on silicon. Between channels, a change in the insulator's conduction edge over the channel's valence edge was 0.68 eV off (root mean square), where 0.5 was allowed and predicting no change gives 0.70. A change of insulator was 0.69 eV off for electrons, against 0.64, and 0.87 for holes, against 0.92. Without silica, both were about twice as far off as predicting no change. Against internal photoemission, the conduction edges of insulators other than silica lay 0.5 eV too low on silicon, on average, and 0.5 eV too high on germanium. Barriers for holes were 0.7 eV too high on average, and Al₂O₃'s and HfO₂'s on silicon 0.9 to 2.3 eV too high. Nine of the alloy channels weren't compared, SiGe among them. The channel's gap, which the barrier for electrons subtracts, is unchecked, as are the density, the permittivity and the bonds.", "properties": {}}, "caveats": ["By our own rule, a cell is partly crystallised if its cations' strongest Bragg peak is over half a perfect crystal's. Glassy ones have 0.15 to 0.4 of it, and some lie between.", "The hybrid's gaps of these glasses can miss those of real films by about 2 eV either way. Silica's is 9.9 eV against a measured 8.9 (Afanas'ev and Stesmans, 2000)."], "quench_ps": 13.8, "partly_crystallised": false, "density_g_cm3": 6.085, "optical_permittivity_zz": 4.253, "gap_ev": {"r2scan": 2.846, "hse06": 3.693, "dielectric_dependent_pbe0": 4.332, "dielectric_dependent_pbe0_with_vibrations": 3.979}, "cations": {"Si": {"anions_around": 4.0, "median_bond_angstrom": 1.664}, "Ta": {"anions_around": 5.292, "median_bond_angstrom": 1.972}}, "largest_force_left_ev_angstrom": 0.046, "structure_from_learned_potential": {"lattice_angstrom": [[11.589, 0.0, 0.0], [0.0, 11.589, 0.0], [0.0, 0.0, 11.589]], "sites_fractional": [["Si", 0.4659, 0.2022, 0.9356], ["Si", 0.3962, 0.4244, 0.3373], ["O", 0.321, 0.3377, 0.6732], ["O", 0.558, 0.223, 0.8326], ["O", 0.2853, 0.7914, 0.8763], ["O", 0.2902, 0.8871, 0.4875], ["N", 0.6928, 0.3338, 0.5174], ["Ta", 0.8527, 0.6775, 0.4735], ["O", 0.8912, 0.7149, 0.6257], ["O", 0.8895, 0.6289, 0.0737], ["Si", 0.8019, 0.7985, 0.2245], ["O", 0.2873, 0.5542, 0.0606], ["O", 0.0303, 0.9907, 0.1305], ["Ta", 0.0063, 0.2604, 0.0477], ["Si", 0.3638, 0.2629, 0.5614], ["Ta", 0.918, 0.5207, 0.1876], ["O", 0.917, 0.0745, 0.7073], ["O", 0.8679, 0.6907, 0.2872], ["O", 0.1878, 0.7103, 0.3472], ["N", 0.6627, 0.6758, 0.0187], ["O", 0.9269, 0.2014, 0.5126], ["Si", 0.4039, 0.8603, 0.5745], ["Ta", 0.9798, 0.3382, 0.7723], ["N", 0.8338, 0.2926, 0.6963], ["Ta", 0.77, 0.4429, 0.632], ["O", 0.7467, 0.8084, 0.4437], ["N", 0.9952, 0.2176, 0.8907], ["Ta", 0.4987, 0.0909, 0.7358], ["O", 0.109, 0.4299, 0.8334], ["O", 0.0926, 0.1652, 0.3322], ["O", 0.7079, 0.064, 0.1223], ["N", 0.6103, 0.2589, 0.3164], ["O", 0.3702, 0.3253, 0.2375], ["O", 0.9094, 0.4938, 0.7227], ["Ta", 0.3111, 0.6565, 0.1996], ["O", 0.75, 0.4325, 0.9498], ["Ta", 0.3709, 0.9062, 0.1461], ["Ta", 0.1419, 0.5349, 0.4038], ["O", 0.4962, 0.9904, 0.2505], ["O", 0.5257, 0.4798, 0.3355], ["N", 0.3602, 0.3117, 0.9639], ["N", 0.4949, 0.1756, 0.0795], ["Ta", 0.676, 0.5481, 0.8915], ["Ta", 0.0854, 0.2168, 0.4857], ["O", 0.2532, 0.1744, 0.5397], ["N", 0.6627, 0.048, 0.3742], ["O", 0.1161, 0.935, 0.9346], ["Ta", 0.622, 0.8926, 0.3734], ["O", 0.1702, 0.939, 0.3146], ["O", 0.8301, 0.828, 0.0794], ["N", 0.2993, 0.0628, 0.1527], ["O", 0.9681, 0.4132, 0.0718], ["O", 0.9027, 0.1733, 0.1361], ["Ta", 0.0008, 0.01, 0.8359], ["O", 0.5139, 0.5153, 0.9332], ["Ta", 0.2052, 0.4559, 0.6999], ["Ta", 0.625, 0.1822, 0.4792], ["O", 0.1443, 0.0722, 0.757], ["N", 0.2422, 0.7959, 0.0956], ["N", 0.8218, 0.6673, 0.862], ["Ta", 0.2009, 0.0025, 0.6276], ["N", 0.486, 0.181, 0.5778], ["N", 0.3696, 0.8086, 0.2812], ["Ta", 0.2582, 0.7145, 0.7369], ["O", 0.0739, 0.7178, 0.9145], ["O", 0.1086, 0.625, 0.7078], ["O", 0.2189, 0.5251, 0.5516], ["O", 0.8817, 0.0118, 0.951], ["O", 0.6588, 0.5061, 0.7283], ["Si", 0.849, 0.1644, 0.6275], ["Ta", 0.8639, 0.0126, 0.1119], ["Ta", 0.3244, 0.2328, 0.1158], ["O", 0.005, 0.6089, 0.4577], ["O", 0.1105, 0.3713, 0.4268], ["N", 0.6541, 0.7926, 0.2297], ["O", 0.5164, 0.8749, 0.4952], ["O", 0.4004, 0.0902, 0.8742], ["N", 0.385, 0.7381, 0.6431], ["N", 0.3086, 0.5478, 0.7946], ["O", 0.3774, 0.9803, 0.6539], ["O", 0.4982, 0.8484, 0.0626], ["N", 0.2981, 0.5289, 0.313], ["Ta", 0.9648, 0.6972, 0.7768], ["Si", 0.5738, 0.7382, 0.1163], ["Si", 0.172, 0.8087, 0.9633], ["Ta", 0.3602, 0.4809, 0.9381], ["N", 0.7983, 0.4431, 0.2651], ["O", 0.8494, 0.9259, 0.2584], ["O", 0.9614, 0.862, 0.7822], ["O", 0.0637, 0.5279, 0.2535], ["N", 0.7612, 0.5454, 0.4912], ["O", 0.0836, 0.313, 0.6474], ["Ta", 0.5896, 0.1233, 0.213], ["Si", 0.249, 0.8347, 0.363], ["N", 0.154, 0.2259, 0.1133], ["O", 0.6026, 0.9851, 0.7453], ["Si", 0.8037, 0.7109, 0.9998], ["O", 0.1713, 0.8509, 0.674], ["Ta", 0.675, 0.4138, 0.3672], ["Ta", 0.1417, 0.0656, 0.2136], ["O", 0.38, 0.3523, 0.4559], ["O", 0.7283, 0.1116, 0.586], ["O", 0.087, 0.0446, 0.5259], ["O", 0.4694, 0.6487, 0.1568]]}, "structure_after_r2scan": {"lattice_angstrom": [[11.72, 0.102, -0.125], [0.102, 11.315, 0.118], [-0.125, 0.118, 11.742]], "sites_fractional": [["Si", 0.4649, 0.1888, 0.9406], ["Si", 0.3919, 0.4276, 0.3374], ["O", 0.3204, 0.3329, 0.6749], ["O", 0.5562, 0.216, 0.8416], ["O", 0.2858, 0.7935, 0.8732], ["O", 0.2991, 0.8971, 0.4886], ["N", 0.6846, 0.3363, 0.5164], ["Ta", 0.8513, 0.6791, 0.4751], ["O", 0.8914, 0.7189, 0.6245], ["O", 0.8815, 0.6315, 0.0771], ["Si", 0.7969, 0.8015, 0.2259], ["O", 0.2969, 0.5384, 0.0547], ["O", 0.028, 0.9845, 0.1359], ["Ta", 0.0074, 0.2688, 0.0443], ["Si", 0.363, 0.2638, 0.5625], ["Ta", 0.915, 0.5267, 0.1963], ["O", 0.927, 0.08, 0.7026], ["O", 0.8671, 0.691, 0.2892], ["O", 0.1769, 0.719, 0.4024], ["N", 0.6619, 0.6868, 0.0072], ["O", 0.9286, 0.2068, 0.5039], ["Si", 0.4066, 0.8592, 0.5799], ["Ta", 0.9772, 0.3334, 0.7638], ["N", 0.8318, 0.2913, 0.6869], ["Ta", 0.7639, 0.4464, 0.6303], ["O", 0.7425, 0.8084, 0.4351], ["N", 0.9928, 0.2152, 0.89], ["Ta", 0.5, 0.087, 0.7393], ["O", 0.0996, 0.4267, 0.8285], ["O", 0.0922, 0.1639, 0.33], ["O", 0.7122, 0.0798, 0.13], ["N", 0.61, 0.2591, 0.3188], ["O", 0.3684, 0.3268, 0.2387], ["O", 0.9026, 0.4929, 0.7198], ["Ta", 0.3259, 0.6479, 0.1822], ["O", 0.7568, 0.4334, 0.9445], ["Ta", 0.3689, 0.9052, 0.1539], ["Ta", 0.1403, 0.5494, 0.4073], ["O", 0.4938, 0.9807, 0.2542], ["O", 0.5201, 0.4831, 0.3344], ["N", 0.3605, 0.3029, 0.9602], ["N", 0.4896, 0.167, 0.085], ["Ta", 0.6798, 0.552, 0.886], ["Ta", 0.0871, 0.2209, 0.4811], ["O", 0.2541, 0.1749, 0.5371], ["N", 0.6528, 0.043, 0.3756], ["O", 0.1176, 0.9383, 0.9394], ["Ta", 0.6086, 0.8863, 0.3722], ["O", 0.1797, 0.9356, 0.3083], ["O", 0.8238, 0.8343, 0.0813], ["N", 0.2979, 0.0634, 0.1552], ["O", 0.9698, 0.4214, 0.0799], ["O", 0.9105, 0.179, 0.1317], ["Ta", 0.0043, 0.0206, 0.8402], ["O", 0.5232, 0.5117, 0.9288], ["Ta", 0.2004, 0.4518, 0.7013], ["Ta", 0.6223, 0.1811, 0.482], ["O", 0.1474, 0.0704, 0.7574], ["N", 0.2467, 0.7874, 0.092], ["N", 0.8274, 0.6743, 0.8632], ["Ta", 0.2025, 0.0034, 0.6286], ["N", 0.4871, 0.1807, 0.582], ["N", 0.3626, 0.7938, 0.2851], ["Ta", 0.2583, 0.7128, 0.7377], ["O", 0.081, 0.7145, 0.9115], ["O", 0.1082, 0.6234, 0.7073], ["O", 0.2154, 0.5198, 0.5546], ["O", 0.8844, 0.0122, 0.9521], ["O", 0.6569, 0.5126, 0.7264], ["Si", 0.8546, 0.1647, 0.6157], ["Ta", 0.8653, 0.0151, 0.1111], ["Ta", 0.3228, 0.2353, 0.1151], ["O", 0.9951, 0.597, 0.461], ["O", 0.1165, 0.3733, 0.4239], ["N", 0.6517, 0.7911, 0.2255], ["O", 0.518, 0.8689, 0.5025], ["O", 0.4052, 0.076, 0.8777], ["N", 0.3832, 0.7339, 0.6475], ["N", 0.3065, 0.5401, 0.7954], ["O", 0.3797, 0.9786, 0.66], ["O", 0.492, 0.8556, 0.0636], ["N", 0.294, 0.5381, 0.3083], ["Ta", 0.9666, 0.7022, 0.7769], ["Si", 0.5767, 0.7432, 0.1075], ["Si", 0.1764, 0.8067, 0.9606], ["Ta", 0.3719, 0.4735, 0.9327], ["N", 0.7962, 0.4441, 0.2681], ["O", 0.8468, 0.9295, 0.2576], ["O", 0.9654, 0.8675, 0.7847], ["O", 0.0617, 0.5387, 0.2591], ["N", 0.7567, 0.5477, 0.4897], ["O", 0.0827, 0.3095, 0.6441], ["Ta", 0.5902, 0.1213, 0.2185], ["Si", 0.2528, 0.8308, 0.3737], ["N", 0.1545, 0.2266, 0.1092], ["O", 0.6075, 0.9817, 0.742], ["Si", 0.802, 0.7184, 0.9972], ["O", 0.1694, 0.8479, 0.6687], ["Ta", 0.6714, 0.4177, 0.3655], ["Ta", 0.1383, 0.0677, 0.2125], ["O", 0.3785, 0.3552, 0.4565], ["O", 0.7375, 0.1062, 0.5748], ["O", 0.0886, 0.0443, 0.5263], ["O", 0.4799, 0.6439, 0.144]]}, "run_times": ["r²SCAN and HSE06 on the channel's crystal in our DFT code (8 atoms): 322 s on 16 vCPUs (Intel Xeon).", "melt, quench and vibrations of the glass with PET-MAD, 6 runs (104 atoms): 2,142 to 2,829 s each on 4 vCPUs (AMD EPYC).", "r²SCAN relaxation of the glass in our DFT code, 6 runs (104 atoms): 184 to 1,040 s each on 16 vCPUs (AMD EPYC, Intel Xeon).", "levels of the glass in our DFT code, once with HSE06 and twice with dielectric-dependent PBE0, 6 runs (104 atoms): 223 to 390 s each on 16 vCPUs (AMD EPYC, Intel Xeon).", "melt and quench of the insulator on the channel with PET-MAD, 10 runs (242 atoms): 664 to 1,554 s each on 16 vCPUs (AMD EPYC, Intel Xeon).", "r²SCAN relaxation of the stack in our DFT code, 10 runs (242 atoms): 220 to 844 s each on 16 vCPUs (AMD EPYC, Intel Xeon)."]}